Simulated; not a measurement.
{"formula": "CoFeF4", "space_group": "P2_1/c", "property": "altermagnetism and spin splitting", "method": {"name": "r²SCAN+U (U = 2.3 eV on Co and 2.5 eV on Fe)", "program": "dft", "known_error": "Its classing of a given order agreed with a second analysis for all 137 antiferromagnets in our tests, and r²SCAN overstated the largest splitting by 40% in the one metal that we set against photoemission (Yang et al., arXiv:2405.12575)."}, "notes": ["The remaining notes are on the crystal's structure and ground state.", "In our tests on five chlorides and bromides, the gap in r²SCAN with a U was up to 1.5 eV too narrow. We have tested no fluoride, whose gap may be several eV too narrow.", "r²SCAN+U can choose the wrong magnetic order, or give one to a crystal that really has none."], "structure": {"cell": {"a": 5.72, "b": 4.688, "c": 5.713, "beta": 110.66}, "sites": [["Co", "2a", 0, 0, 0], ["Fe", "2d", 0.5, 0, 0.5], ["F", "4e", 0.1479, 0.2001, 0.3403], ["F", "4e", 0.3452, 0.6956, 0.643]], "relaxed_in": "r²SCAN+U (U = 2.3 eV on Co and 2.5 eV on Fe)", "starting_structure": "a calculated one from the Alexandria database"}, "values": {"is_altermagnet": true, "largest_spin_moment_within_a_sphere_μB": 3.45, "wave_type": "d", "mean_splitting_in_the_top_1_eV_of_filled_states_eV": 0.006, "mean_splitting_in_the_bottom_1_eV_of_empty_states_eV": 0.006, "largest_splitting_in_those_filled_states_eV": 0.024, "is_clearly_below_other_sorts_of_order": true, "best_other_order_less_best_altermagnet_meV_per_magnetic_atom": 3.4}, "ground_state": {"method": "r²SCAN+U", "program": "dft", "energy_above_hull_meV_per_atom": 1, "magnetic_order": "antiferromagnetic"}, "notes_on_the_results": {"notes": ["In the calculated order, spins are parallel out to 3.25 Å, and opposed in all of the Co–Co pairs at 3.70 Å and in all of the Fe–Fe pairs at 3.70 Å. The real crystal's pattern can be another.", "It is an altermagnet, of d-wave type. No translation or inversion takes one spin's atoms to the other's, but a twofold screw rotation does. So the two spins' bands are split, with a sign that changes across two surfaces through Γ. Of the orders that were searched, the best that isn't an altermagnet lies 3.4 meV per Co or Fe atom higher. That compares the best order of each sort on the structure and k-points of the search's rougher runs, and so leaves out what each gains by relaxing. An order that alternates from cell to cell is no altermagnet. For each of the 7 distinct ways to double the cell, the one that is most like this order was also run, with no atom moved from this order's own relaxed structure. The lowest of those, which alternates across the (001) planes, lies 3.6 meV per Co or Fe atom higher. The energy that is given for the best other order counts the lowest of the doubled cells too.", "The splittings leave out spin–orbit coupling, and are between each band and the same band of the other spin at its k-point. A mean splitting is over a mesh of 1,009 k-points that is skewed to keep off the planes where symmetry allows no splitting. The largest splitting found in the top 1 eV of the filled states is 0.024 eV, between −0.06 and −0.03 eV from the valence top, at a point near k = (0.26, 0.26, −0.21). Bands are paired in order of energy, which understates a splitting where they cross. Here k is in the reciprocal axes of the conventional cell."]}, "run_times": {"this_property": ["r²SCAN+U single point with band energies (12 atoms, 256 k-points, bands at 504 k-points, spin-polarised): 28 s on 16 vCPUs (AMD EPYC).", "r²SCAN+U single point, 8 runs (spin-polarised): from 15 s (12 atoms, 192 k-points) to 86 s (24 atoms, 96 k-points) on 16 vCPUs (AMD EPYC), summing to 4.7 min.", "Together these used 82 vCPU-minutes."]}}